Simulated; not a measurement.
{"formula": "Ba2TiSi2O8", "space_group": "P4bm", "property": "pair of antisites", "of": {"defect": "Si and Ti on each other's sites", "charge": 0}, "method": {"name": "r²SCAN supercell, relaxed in a fixed cell", "program": "dft", "known_error": "It wasn't checked against measurement; in our tests larger cells changed it by up to 0.52 eV, and may change it by more where the two atoms aren't neighbours or leave their sites."}, "notes": ["Two nearby atoms of unlike elements, from among Ba, Si and Ti, were exchanged in a supercell of 78 atoms that repeats every 10.0 Å, and all atoms were relaxed in the fixed cell.", "Only the neutral defect was calculated, though in a crystal with a gap a charged one may cost less.", "The remaining notes are on the crystal's structure and ground state.", "In a wide-gap oxide of Ti, V, Nb, Ta, Mo or W, the gap in r²SCAN is typically 0 to 15% below the measured edge of absorption, by our tests."], "structure": {"cell": {"a": 8.552, "c": 5.214}, "sites": [["Ba", "4c", 0.1731, 0.6731, 0], ["Ti", "2a", 0, 0, 0.4596], ["Si", "4c", 0.3719, 0.8719, 0.4831], ["O", "2a", 0, 0, 0.7833], ["O", "2b", 0.5, 0, 0.3673], ["O", "4c", 0.3736, 0.8736, 0.7884], ["O", "8d", 0.0772, 0.2073, 0.3518]], "relaxed_in": "r²SCAN", "starting_structure": "a measured one from the Crystallography Open Database"}, "values": {"energy_to_exchange_two_nearby_atoms_eV": 1.98}, "ground_state": {"method": "r²SCAN", "program": "dft", "energy_above_hull_meV_per_atom": 0, "magnetic_order": "none"}, "notes_on_the_results": {"notes": ["The cheapest pair that stays exchanged is Si–Ti (3.37 Å), whose exchange takes 1.98 eV.", "The mean distance to the atoms that were nearest to each site goes from 1.63 to 1.81 Å with Ti on Si's site (4 O) and from 1.69 to 1.61 Å with Si on Ti's site (1 O). The distances that shorten by 0.4 Å or more, to under 3.6 Å, are 1 Ba–O from 3.36 to 2.84 Å, 1 Ba–O from 4.01 to 3.36 Å, 2 Ba–O from 4.01 to 3.51 Å, 1 O–Ti from 3.88 to 3.40 Å, 2 O–Si from 3.88 to 3.39 Å, 1 O–O from 3.78 to 3.27 Å and 6 more, which may include new bonds.", "The crystal's gap in r²SCAN is 4.39 eV, and the swap leaves 4.0 electrons in it, about 0.5 eV above the valence band.", "The swap is set against the supercell relaxed without it, which lies 0.02 eV under the undistorted crystal. One Ba lies 6.4 Å away, about as far as the supercell reaches, yet its bond to one O, which is 4.4 Å from the defect, goes from 3.14 to 3.27 Å. So the distortion may be that of the defect and its copies together, and a lone one's may differ. A learned potential (PET-OMat) finds the crystal itself ready to distort, as DFT does, so DFT started from the undistorted crystal. Other minima weren't looked for, and one may be lower. Also relaxed: Ba–Ti (4.24 Å), 2.06 eV higher; Ba–Ti (3.97 Å), 2.38 eV higher; Ba–Si (3.75 Å), 3.74 eV higher; Ba–Si (3.62 Å), 5.52 eV higher; Ba–Si (3.61 Å), 9.97 eV higher. Ba–Si (3.48 Å) doesn't count, since on relaxing one of the two atoms goes back to its own site."]}, "run_times": {"this_property": ["The learned potential PET-OMat, relaxations of a supercell with an antisite pair (78 atoms, 7 defect positions): 96 s on 16 vCPUs (AMD EPYC).", "r²SCAN relaxation in a fixed cell, 9 runs (78 atoms, 9 k-points): from 47 s (8 steps) to 2.5 min (20 steps) on 16 vCPUs (AMD EPYC), summing to 14 min.", "r²SCAN single point, 15 runs (78 atoms): from 23 s (16 k-points) to 48 s (9 k-points, spin-polarised) on 16 vCPUs (AMD EPYC), summing to 9.6 min.", "r²SCAN single point, 2 runs (26 atoms): 18 s (27 k-points) and 25 s (48 k-points) on 4 vCPUs (AMD EPYC).", "Together these used 6.9 vCPU-hours.", "Its runs, timed or not, include those on the perfect crystal."]}}